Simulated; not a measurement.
{"formula": "CdZnSe2", "space_group": "I-42d", "property": "vacancy", "of": {"defect": "Cd vacancy", "charge": 0}, "method": {"name": "r²SCAN+rVV10 supercell, relaxed in a fixed cell", "program": "dft", "known_error": "In 25 pure metals the vacancy's energy was 0.3 eV from the measured one on average and up to 1.1 eV off, and five vacancies other than O's in compounds with a gap were 0.2 to 1.1 eV too low; no alloy or metallic compound was checked, and of magnetic compounds only two oxides, whose O vacancies were 0.3 and 0.9 eV too high."}, "notes": ["It is in a supercell of 64 atoms that repeats every 11.8 Å.", "In the compound the chemical potential of Cd is at most its element's, and wherever it is lower, the vacancy costs less by as much.", "A hybrid might put the form with bonded anions lowest, since a functional without exact exchange favours holes that are spread out. HSE with 34.5% exact exchange and spin–orbit coupling puts the Te–Te pair of CdTe's Cd vacancy 0.52 eV under the tetrahedral form (Kavanagh et al., arXiv:2103.00984).", "This functional tends to spread holes that may really be localised, with a distortion and a deep level, and no starting structure was made to localise a single one.", "Only the neutral defect was calculated, though in a crystal with a gap a charged one may cost less.", "The remaining notes are on the crystal's structure and ground state.", "The gap in r²SCAN+rVV10 is typically 20 to 30% too narrow, by our tests."], "values": {"formation_energy_with_its_atom_put_in_its_element_eV": 3.66, "the_same_with_no_atom_moved_eV": 4.03, "element_as": "hcp Cd (space group P6_3/mmc)", "change_of_net_moment_muB": 0.0}, "structure": {"cell": {"a": 5.895, "c": 11.604}, "sites": [["Cd", "4a", 0, 0, 0], ["Zn", "4b", 0, 0, 0.5], ["Se", "8d", 0.278, 0.25, 0.125]], "relaxed_in": "r²SCAN+rVV10", "starting_structure": "a calculated one from the Alexandria database"}, "ground_state": {"method": "r²SCAN+rVV10", "program": "dft", "energy_above_hull_meV_per_atom": 4, "magnetic_order": "none"}, "notes_on_the_results": {"notes": ["Relaxing moves the nearest atoms: 4 Se by 0.24 Å inwards.", "The crystal's gap in r²SCAN+rVV10 is 1.36 eV, and the vacancy leaves 2.0 holes in the valence band or near it. Electrons or holes crowd the band of so small a cell, and an estimate of that, 0.05 eV, has been taken off the energy.", "A learned potential (PET-OMat) gave DFT its first guess, and found no other low minimum by pushing the atoms around this vacancy. Two further starting structures for DFT had a new bond between two of the vacancy's anions. Those gave no clearly lower form. Also relaxed: the same site from a starting structure with bonded anions, 0.16 eV higher (its largest move is Se's 1.28 Å and its shortest new contact is Se–Se at 2.45 Å); the same site from a starting structure with bonded anions, 0.34 eV higher (its largest move is Se's 0.99 Å and its shortest new contact is Se–Se at 2.43 Å)."]}, "run_times": {"this_property": ["The learned potential PET-OMat, relaxations of a supercell with a vacancy (63 atoms, 1 defect position): 62 s on 16 vCPUs (AMD EPYC).", "r²SCAN+rVV10 relaxation in a fixed cell, 4 runs (9 k-points): from 52 s (63 atoms, 4 steps) to 2.7 min (63 atoms, 9 steps) on 16 vCPUs (AMD EPYC), summing to 7.1 min.", "r²SCAN+rVV10 single point, 9 runs (63 atoms): from 38 s (16 k-points) to 2.2 min (9 k-points, spin-polarised) on 16 vCPUs (AMD EPYC), summing to 14 min.", "r²SCAN+rVV10 single point, 2 runs (8 atoms): 13 s (72 k-points) and 18 s (128 k-points) on 4 vCPUs (AMD EPYC).", "Together these used 5.8 vCPU-hours.", "Its runs, timed or not, include those on the perfect crystal, but not any shared ones behind its element's energy."]}}